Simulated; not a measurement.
{"material": "amorphous SiO₂/largely crystalline HfO₂ with an oxide layer of 50% Ce and 50% W", "family": "dipole layers between amorphous silica and largely crystalline hafnia", "design": {"dopant": "Ce", "codopant": "W", "share": 50}, "added_cations_1e14_per_cm2": {"Ce": 3.63, "W": 3.63}, "method": "Learned potentials made this structure. NEP89 quenched the two films, and PET-MAD relaxed them, and then, with every mass set to 25 u, melted the middle of the stack at 5000 K, held it at 3200 K for 4.5 ps, cooled it to 1400 K in 9 ps and then to 100 K, and relaxed it. r²SCAN at 500 eV (PAW, Γ point, dipole correction) then relaxed it for up to 12 steps, towards 0.12 eV/Å. Atoms tagged 0 stayed where the potentials put them, and those tagged 2 moved as one body. The undoped stacks' and crystalline oxides' values were calculated beforehand in the DFT code, with the same PAW files. A threshold shift is the vacuum step of a blank, which is the same stack with a layer of HfO₂, less this stack's.", "check_against_measurements": "This method missed its check: for six elements, differences between mean shifts were 0.32 V off, where 0.25 was allowed and predicting no change gives 0.44. That supports a large change's direction, and not its size. The other quantities are unchecked. No measured shift was compared for Ce. No measured shift was compared for W.", "limits": "There is no silicon channel, gate metal or fixed charge, and the layer was put at the interface by hand. The potentials have no explicit long-range electrostatics. PET-MAD's energies favour large dipoles more than r²SCAN's do, so it probably exaggerates differences between layers. The slab's free faces can set its gap. The melt's height is fixed by an assumed volume for each oxide, which the added thickness mostly repeats.", "note": "This is one small glass. Its step scatters from glass to glass by 0.6 to 1.2 V, depending on the layer, so only the mean of many is a prediction. A state's shares are as the DFT code divides it among the atoms, and another division would give other shares.", "zero_of_the_shifts": "The blank only adds HfO₂ to HfO₂, which should shift nothing, yet its vacuum step lies 0.26 ± 0.05 V from that of the stack with no layer, for an unknown cause. So the zero of these shifts is unsure by about that much, and those from the blank were mostly more negative than the measured ones.", "threshold_shift_of_all_cells_V": {"mean": -0.465, "standard_error": 0.059, "cells": 124, "mean_from_the_stack_with_no_layer": -0.196}, "r2SCAN": {"vacuum_step_hafnia_less_silica_eV": -0.989, "slab_gap_eV": 1.363, "highest_filled_state_shares": {"O": 0.94, "Si": 0.0, "Hf": 0.02, "W": 0.02, "Ce": 0.02}, "lowest_empty_state_shares": {"O": 0.04, "Si": 0.0, "Hf": 0.0, "W": 0.0, "Ce": 0.96}, "threshold_shift_V": -0.866, "largest_force_left_eV_per_angstrom": 0.064, "dopants": {"Ce": {"effective_coordination_number": 5.03, "oxygen_bond_angstrom": 2.233, "share_of_its_oxygens_on_Si": 0.21, "share_of_its_oxygens_on_Hf": 0.26}, "W": {"effective_coordination_number": 4.57, "oxygen_bond_angstrom": 1.845, "share_of_its_oxygens_on_Si": 0.0, "share_of_its_oxygens_on_Hf": 0.42}}, "Si_O_Si_bridges": 44, "oxygens_on_one_Si": 8, "O_O_bonds": 0}, "structure_from_the_learned_potentials": {"cell_angstrom": [10.5, 10.5, 30.0], "elements": "O O O O O O O O O O Si O O Si O Si O Si Si Si O O Si O Si Si O O O O O O O O O Si Si Si Si O O O O Si Si Si Si O O O O O O Si O Si Si Si O Si Si O O O Si O O O O O O O Hf O O Hf O O O Hf Hf O Hf O Hf Hf Hf Hf O Hf O O Hf O O O Hf Hf Hf O O O O O O O O O O O O Hf Hf O Hf Hf O O O Hf O O Hf O O O O O Hf O O O O O O Hf O O Hf O O O O Hf O O O O O O O W O O O Ce O O O W O O Ce W O O O W O Ce Ce O", "tags": "0000001010011001100101110011100000010111111100110101001010111010101111111112112222111122112121221122222111122212112212111111212121221221221122221111111111111111111111111111", "positions_angstrom": [[5.554, 1.892, 6.16], [6.562, 4.452, 5.651], [10.26, 9.547, 7.597], [0.335, 1.472, 8.716], [4.855, 10.169, 7.524], [3.696, 0.195, 5.183], [10.482, 6.303, 12.819], [0.95, 10.071, 5.27], [10.197, 6.787, 10.208], [6.982, 8.707, 7.625], [5.445, 3.518, 6.454], [5.933, 6.185, 12.702], [4.752, 0.96, 11.42], [2.313, 3.588, 6.087], [0.058, 5.784, 7.862], [3.656, 6.932, 9.51], [4.941, 0.336, 17.164], [0.138, 5.9, 6.248], [1.889, 1.726, 8.319], [2.874, 7.387, 12.23], [4.656, 7.613, 8.429], [2.091, 6.99, 9.026], [4.804, 7.994, 20.041], [8.06, 3.773, 9.47], [2.177, 0.62, 5.644], [10.296, 10.442, 8.926], [6.913, 1.636, 10.156], [2.195, 0.665, 11.841], [9.098, 2.689, 11.636], [8.821, 9.131, 5.566], [3.919, 3.954, 5.996], [5.776, 3.847, 8.044], [0.394, 7.495, 5.898], [2.238, 0.575, 7.252], [6.264, 9.827, 5.384], [6.164, 0.378, 10.834], [7.304, 8.705, 6.012], [3.291, 1.592, 11.08], [0.776, 6.05, 9.272], [3.427, 7.318, 19.451], [8.944, 10.245, 9.815], [6.406, 5.702, 10.05], [3.83, 7.7, 10.934], [2.766, 4.67, 10.833], [7.601, 5.665, 6.094], [6.919, 4.729, 8.848], [8.79, 9.834, 11.415], [3.426, 7.509, 13.731], [7.612, 5.646, 7.716], [6.76, 6.134, 16.818], [9.173, 5.46, 5.647], [10.179, 10.317, 12.132], [2.057, 3.175, 7.635], [10.387, 9.056, 6.054], [0.966, 9.808, 9.911], [5.102, 0.3, 6.04], [6.751, 5.36, 11.623], [5.566, 8.991, 8.39], [1.265, 4.672, 10.102], [1.162, 9.945, 11.523], [7.735, 2.881, 10.797], [7.103, 7.134, 5.557], [3.825, 5.315, 9.784], [1.957, 2.213, 5.221], [9.488, 6.844, 11.673], [1.336, 4.87, 5.737], [5.84, 9.625, 9.852], [8.719, 8.245, 11.729], [3.159, 3.208, 11.402], [8.376, 5.636, 11.787], [2.964, 1.551, 9.498], [7.321, 10.372, 11.895], [4.768, 3.07, 19.445], [9.682, 9.793, 18.904], [8.196, 6.967, 21.083], [1.263, 7.208, 23.284], [8.042, 8.653, 17.249], [8.233, 1.725, 21.107], [8.263, 5.842, 24.76], [10.013, 4.543, 24.389], [4.766, 1.959, 23.287], [4.766, 5.839, 24.756], [10.013, 5.696, 20.642], [0.785, 8.53, 17.286], [1.127, 3.068, 19.363], [1.448, 8.13, 19.132], [6.511, 9.792, 24.386], [6.516, 4.546, 24.387], [4.774, 4.444, 20.919], [6.551, 0.468, 20.627], [6.512, 8.319, 22.994], [1.24, 4.427, 20.913], [1.262, 1.957, 23.288], [1.344, 6.93, 21.053], [1.262, 8.648, 24.809], [8.261, 0.59, 24.764], [2.847, 4.905, 17.092], [9.994, 0.363, 20.604], [10.011, 9.793, 24.387], [3.014, 3.068, 23.003], [10.014, 3.069, 23.001], [8.26, 8.648, 24.806], [4.767, 3.399, 24.814], [2.945, 9.701, 18.754], [4.754, 3.785, 17.379], [4.808, 6.913, 21.29], [3.118, 1.783, 19.012], [4.76, 0.59, 24.759], [10.013, 8.319, 22.997], [3.013, 8.32, 22.997], [10.467, 1.555, 15.639], [8.263, 7.207, 23.282], [2.954, 5.595, 20.737], [6.086, 4.382, 15.093], [4.762, 7.207, 23.282], [3.014, 4.543, 24.389], [1.31, 1.676, 21.019], [1.264, 5.838, 24.757], [1.815, 6.416, 17.755], [6.557, 5.658, 20.699], [8.212, 9.691, 20.933], [2.787, 1.852, 15.944], [8.253, 8.388, 19.364], [6.713, 9.896, 18.856], [8.264, 3.4, 24.814], [1.229, 9.645, 20.632], [10.01, 5.79, 22.802], [5.92, 8.773, 15.627], [8.263, 1.956, 23.289], [4.722, 1.607, 21.081], [1.263, 3.397, 24.817], [3.006, 0.541, 22.803], [9.987, 4.363, 19.113], [3.013, 5.792, 22.803], [10.009, 0.541, 22.804], [2.951, 0.329, 20.499], [4.763, 8.647, 24.81], [6.51, 0.541, 22.803], [8.285, 3.143, 19.377], [1.294, 3.416, 17.303], [1.26, 0.588, 24.761], [6.515, 5.791, 22.799], [6.516, 3.07, 23.0], [3.012, 9.794, 24.387], [9.986, 7.228, 19.31], [6.209, 7.421, 19.409], [1.411, 2.889, 13.662], [9.926, 1.879, 19.22], [7.941, 3.422, 17.221], [1.215, 0.577, 17.565], [3.956, 6.36, 16.125], [6.55, 9.868, 16.913], [0.153, 8.742, 14.939], [7.651, 0.527, 16.205], [2.528, 5.761, 12.028], [10.366, 4.098, 12.7], [1.67, 8.504, 12.09], [6.501, 1.983, 19.253], [2.974, 4.322, 19.129], [0.895, 3.053, 15.418], [6.67, 3.732, 11.726], [6.515, 4.511, 19.026], [1.646, 7.513, 15.532], [2.94, 0.419, 17.037], [1.833, 4.9, 15.368], [2.851, 9.548, 15.932], [8.233, 4.465, 20.92], [6.479, 4.397, 16.826], [9.923, 3.964, 14.808], [5.413, 6.718, 14.762], [9.918, 10.023, 16.598], [4.779, 9.508, 20.634]]}, "structure_after_r2SCAN": {"cell_angstrom": [10.5, 10.5, 30.0], "elements": "O O O O O O O O O O Si O O Si O Si O Si Si Si O O Si O Si Si O O O O O O O O O Si Si Si Si O O O O Si Si Si Si O O O O O O Si O Si Si Si O Si Si O O O Si O O O O O O O Hf O O Hf O O O Hf Hf O Hf O Hf Hf Hf Hf O Hf O O Hf O O O Hf Hf Hf O O O O O O O O O O O O Hf Hf O Hf Hf O O O Hf O O Hf O O O O O Hf O O O O O O Hf O O Hf O O O O Hf O O O O O O O W O O O Ce O O O W O O Ce W O O O W O Ce Ce O", "tags": "0000001010011001100101110011100000010111111100110101001010111010101111111112112222111122112121221122222111122212112212111111212121221221221122221111111111111111111111111111", "positions_angstrom": [[5.554, 1.892, 6.16], [6.562, 4.452, 5.651], [10.26, 9.547, 7.597], [0.335, 1.472, 8.716], [4.855, 10.169, 7.524], [3.696, 0.195, 5.183], [10.413, 6.368, 12.99], [0.95, 10.071, 5.27], [10.257, 6.606, 10.338], [6.982, 8.707, 7.625], [5.445, 3.518, 6.454], [5.812, 6.046, 12.688], [4.76, 0.97, 11.412], [2.313, 3.588, 6.087], [0.058, 5.784, 7.862], [3.651, 6.913, 9.507], [4.179, 0.044, 17.008], [0.138, 5.9, 6.248], [1.889, 1.726, 8.319], [2.726, 7.325, 12.178], [4.656, 7.613, 8.429], [2.085, 6.943, 9.019], [4.027, 7.604, 19.828], [8.065, 3.757, 9.426], [2.177, 0.62, 5.644], [10.296, 10.442, 8.926], [6.912, 1.607, 10.108], [2.22, 0.592, 11.829], [9.136, 2.656, 11.523], [8.821, 9.131, 5.566], [3.919, 3.954, 5.996], [5.776, 3.847, 8.044], [0.394, 7.495, 5.898], [2.238, 0.575, 7.252], [6.264, 9.827, 5.384], [6.16, 0.372, 10.822], [7.304, 8.705, 6.012], [3.285, 1.563, 11.084], [0.787, 5.98, 9.272], [2.628, 6.958, 19.256], [8.934, 10.252, 9.794], [6.428, 5.688, 10.064], [3.752, 7.673, 10.947], [2.75, 4.608, 10.771], [7.601, 5.665, 6.094], [6.919, 4.729, 8.848], [8.778, 9.834, 11.385], [3.165, 7.347, 13.706], [7.612, 5.646, 7.716], [6.186, 5.715, 16.674], [9.173, 5.46, 5.647], [10.16, 10.33, 12.101], [2.057, 3.175, 7.635], [10.387, 9.056, 6.054], [0.961, 9.788, 9.891], [5.102, 0.3, 6.04], [6.74, 5.307, 11.635], [5.566, 8.991, 8.39], [1.305, 4.553, 9.968], [1.131, 9.932, 11.5], [7.749, 2.846, 10.736], [7.103, 7.134, 5.557], [3.849, 5.297, 9.795], [1.957, 2.213, 5.221], [9.473, 6.83, 11.751], [1.336, 4.87, 5.737], [5.826, 9.608, 9.859], [8.728, 8.236, 11.65], [3.111, 3.175, 11.435], [8.346, 5.639, 11.869], [2.958, 1.551, 9.503], [7.315, 10.364, 11.882], [4.005, 2.692, 19.234], [9.005, 9.342, 18.742], [7.443, 6.574, 20.853], [0.502, 6.798, 23.075], [7.308, 8.354, 17.042], [7.482, 1.326, 20.904], [7.501, 5.433, 24.551], [9.252, 4.133, 24.18], [4.004, 1.549, 23.078], [4.004, 5.43, 24.547], [9.254, 5.292, 20.433], [0.037, 8.175, 17.033], [0.378, 2.68, 19.151], [0.638, 7.768, 18.9], [5.75, 9.382, 24.177], [5.754, 4.137, 24.178], [4.012, 4.057, 20.705], [5.79, 0.081, 20.441], [5.75, 7.91, 22.785], [0.5, 4.021, 20.698], [0.501, 1.548, 23.08], [0.565, 6.526, 20.826], [0.5, 8.238, 24.6], [7.5, 0.18, 24.555], [2.175, 4.577, 16.832], [9.249, -0.037, 20.41], [9.25, 9.384, 24.178], [2.253, 2.659, 22.794], [9.252, 2.66, 22.792], [7.499, 8.239, 24.597], [4.005, 2.99, 24.605], [2.197, 9.351, 18.522], [4.057, 3.368, 17.179], [4.039, 6.522, 21.073], [2.341, 1.424, 18.822], [3.998, 0.18, 24.55], [9.252, 7.909, 22.788], [2.252, 7.911, 22.788], [9.731, 1.175, 15.337], [7.501, 6.798, 23.073], [2.194, 5.212, 20.524], [5.442, 3.978, 14.929], [4.001, 6.798, 23.074], [2.253, 4.133, 24.18], [0.554, 1.281, 20.814], [0.502, 5.429, 24.548], [1.108, 6.106, 17.396], [5.8, 5.27, 20.493], [7.457, 9.295, 20.721], [2.038, 1.512, 15.779], [7.507, 7.993, 19.157], [5.96, 9.52, 18.677], [7.503, 2.99, 24.605], [0.504, 9.25, 20.432], [9.249, 5.381, 22.593], [5.187, 8.488, 15.506], [7.502, 1.547, 23.08], [3.952, 1.217, 20.876], [0.501, 2.987, 24.608], [2.244, 0.132, 22.594], [9.23, 3.959, 18.918], [2.252, 5.382, 22.594], [9.247, 0.131, 22.595], [2.2, -0.046, 20.314], [4.001, 8.238, 24.601], [5.749, 0.132, 22.594], [7.537, 2.736, 19.211], [0.532, 3.101, 17.071], [0.499, 0.179, 24.552], [5.753, 5.382, 22.59], [5.754, 2.66, 22.791], [2.25, 9.385, 24.178], [9.229, 6.804, 19.067], [5.437, 7.04, 19.198], [0.964, 2.462, 13.531], [9.179, 1.469, 19.022], [7.22, 2.964, 17.051], [0.453, 0.226, 17.368], [3.435, 5.904, 15.991], [5.794, 9.601, 16.762], [-0.666, 8.469, 14.73], [6.898, 0.248, 16.044], [2.376, 5.706, 11.929], [10.355, 4.041, 12.667], [1.548, 8.461, 12.062], [5.737, 1.594, 19.074], [2.224, 3.987, 18.882], [0.29, 2.57, 15.259], [6.7, 3.679, 11.691], [5.782, 4.118, 18.832], [0.868, 7.211, 15.241], [2.187, 0.037, 16.879], [1.265, 4.516, 15.054], [2.091, 9.216, 15.724], [7.474, 4.072, 20.738], [5.796, 3.981, 16.665], [9.434, 3.631, 14.512], [4.948, 6.373, 14.698], [9.144, 9.672, 16.414], [4.006, 9.114, 20.431]]}, "run_times": ["melt and quench of 2 cells with the learned potential PET-MAD, 64 runs (172 atoms): 3,196 to 5,453 s each on 4 vCPUs (AMD EPYC).", "r²SCAN relaxation, 128 runs (172 atoms): 432 to 8,788 s each on 16 vCPUs (AMD EPYC, Intel Xeon).", "HSE06 single point, 4 runs (172 atoms): 599 to 1,943 s each on 16 vCPUs (AMD EPYC, Intel Xeon)."]}